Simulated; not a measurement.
{"material": "amorphous Be₀.₈Al₀.₂O₁.₁ on monolayer MoS₂", "family": "amorphous insulators on monolayer channels", "design": {"channel": "MoS2", "host": "Be", "guest": "Al", "share": 0.2, "nitrogen": 0}, "what": "one cell of amorphous Be₀.₈Al₀.₂O₁.₁", "formula": "Al14Be56O77", "method": "Quenched from the melt with the learned potential PET-MAD, which also gave the vibrations, and relaxed with its cell in r²SCAN (our DFT code). The gap with vibrations is from one snapshot, so its difference from the gap at rest is noisy. A gap is at Γ. It passes over one filled level for every 20 anions, and up to as many empty ones that are spread over fewer than ten atoms. The optical permittivity is from r²SCAN in VASP.", "check_against_measurements": {"summary": "This method failed its check, against 20 barriers for holes by photoemission on MoS₂ and WS₂ of one or more layers. A change of insulator was 1.31 eV off (root mean square), where 0.5 was allowed and predicting no change gives 1.28. The values were 1.0 eV off, and the worst, one each of TiO₂ and ZnO, 2.5 eV. Three changes of channel on silica were 0.95 eV off, against 0.57. Six conduction edges by internal photoemission were from 0.4 eV too low to 1.4 eV too high. These figures are from before hydrogen was tethered to the anions in the melt. The channel's gap, which the barrier for electrons subtracts, is unchecked, as are the density, the permittivity and the bonds.", "properties": {}}, "caveats": ["By our own rule, a cell is partly crystallised if its cations' strongest Bragg peak is over half a perfect crystal's. Glassy ones have 0.15 to 0.4 of it, and some lie between.", "The hybrid's gaps of these glasses can miss those of real films by about 2 eV either way. Silica's is 9.9 eV against a measured 8.9 (Afanas'ev and Stesmans, 2000)."], "quench_ps": 15.0, "partly_crystallised": false, "density_g_cm3": 2.47, "optical_permittivity_zz": 2.624, "gap_ev": {"r2scan": 5.059, "hse06": 6.194, "dielectric_dependent_pbe0": 8.258, "dielectric_dependent_pbe0_with_vibrations": 7.944}, "cations": {"Al": {"anions_around": 4.143, "median_bond_angstrom": 1.776}, "Be": {"anions_around": 3.464, "median_bond_angstrom": 1.596}}, "largest_force_left_ev_angstrom": 0.06, "structure_from_learned_potential": {"lattice_angstrom": [[11.232, 0.0, 0.0], [0.0, 11.232, 0.0], [0.0, 0.0, 11.232]], "sites_fractional": [["Be", 0.0568, 0.5312, 0.1539], ["Be", 0.2629, 0.9699, 0.5811], ["O", 0.1552, 0.5968, 0.4964], ["O", 0.6161, 0.9468, 0.6106], ["O", 0.5773, 0.5136, 0.9566], ["O", 0.0742, 0.8424, 0.126], ["O", 0.9413, 0.6939, 0.8788], ["O", 0.1753, 0.983, 0.6828], ["O", 0.5864, 0.902, 0.8276], ["Be", 0.0607, 0.1427, 0.32], ["Be", 0.9861, 0.2094, 0.8018], ["Al", 0.1158, 0.9222, 0.3741], ["O", 0.6734, 0.3251, 0.8638], ["Al", 0.9181, 0.3753, 0.9762], ["Be", 0.9148, 0.6295, 0.0003], ["Be", 0.2801, 0.8021, 0.7706], ["O", 0.2687, 0.4472, 0.3582], ["O", 0.2707, 0.1873, 0.7059], ["O", 0.3942, 0.0262, 0.5878], ["Be", 0.7366, 0.3159, 0.3136], ["O", 0.8087, 0.9072, 0.8949], ["O", 0.1154, 0.5413, 0.881], ["Be", 0.9885, 0.7763, 0.2189], ["O", 0.7669, 0.1827, 0.297], ["Be", 0.8816, 0.6071, 0.7784], ["Be", 0.843, 0.3677, 0.5324], ["O", 0.6777, 0.9501, 0.3154], ["O", 0.8175, 0.3212, 0.658], ["Al", 0.2288, 0.5324, 0.9863], ["Be", 0.3719, 0.7761, 0.0082], ["Al", 0.7067, 0.4002, 0.7321], ["O", 0.0185, 0.0381, 0.4244], ["O", 0.1651, 0.029, 0.2587], ["Be", 0.4537, 0.0839, 0.4688], ["Be", 0.9232, 0.8381, 0.8805], ["Be", 0.4827, 0.61, 0.9007], ["Be", 0.0804, 0.8817, 0.7244], ["Be", 0.9818, 0.3488, 0.2043], ["O", 0.9608, 0.8954, 0.6341], ["Al", 0.8124, 0.545, 0.1777], ["O", 0.3467, 0.5671, 0.8839], ["Be", 0.5572, 0.7918, 0.1101], ["Be", 0.8689, 0.7935, 0.6124], ["Be", 0.7936, 0.0382, 0.8831], ["O", 0.8718, 0.8237, 0.2771], ["Be", 0.6738, 0.0544, 0.5493], ["Be", 0.3823, 0.2359, 0.8362], ["Be", 0.5735, 0.3745, 0.9468], ["O", 0.4716, 0.8509, 0.46], ["Be", 0.5347, 0.2463, 0.1547], ["Be", 0.916, 0.4729, 0.3547], ["O", 0.8036, 0.0888, 0.5823], ["Be", 0.5647, 0.0442, 0.8557], ["O", 0.7012, 0.7408, 0.424], ["Be", 0.69, 0.8421, 0.9404], ["Be", 0.2852, 0.3184, 0.6684], ["Be", 0.1753, 0.7488, 0.1222], ["Be", 0.0776, 0.654, 0.8047], ["O", 0.0484, 0.4528, 0.2886], ["O", 0.4456, 0.5239, 0.191], ["Be", 0.4811, 0.9056, 0.5876], ["O", 0.8466, 0.1523, 0.8204], ["O", 0.235, 0.8961, 0.4718], ["O", 0.4879, 0.6976, 0.0248], ["Be", 0.6614, 0.0271, 0.0786], ["O", 0.1963, 0.43, 0.6933], ["Be", 0.6834, 0.6817, 0.7821], ["O", 0.0219, 0.4114, 0.0836], ["Be", 0.7912, 0.9255, 0.235], ["Be", 0.1936, 0.152, 0.9566], ["O", 0.6719, 0.0902, 0.9369], ["O", 0.0071, 0.1591, 0.66], ["O", 0.1618, 0.2379, 0.3551], ["O", 0.5347, 0.6755, 0.7796], ["O", 0.4, 0.8086, 0.6752], ["Be", 0.7028, 0.6104, 0.4011], ["O", 0.0969, 0.1392, 0.8553], ["Be", 0.1506, 0.3752, 0.3464], ["O", 0.1659, 0.6115, 0.1097], ["Be", 0.6709, 0.8793, 0.7126], ["Be", 0.3434, 0.8225, 0.429], ["O", 0.1565, 0.0416, 0.0282], ["O", 0.8054, 0.0191, 0.131], ["O", 0.7556, 0.7707, 0.6951], ["Be", 0.3775, 0.742, 0.2352], ["O", 0.2766, 0.4125, 0.0701], ["Al", 0.6333, 0.1012, 0.3108], ["O", 0.5917, 0.4195, 0.6279], ["O", 0.5937, 0.5278, 0.4137], ["O", 0.9883, 0.2064, 0.2178], ["Be", 0.321, 0.489, 0.7664], ["O", 0.3591, 0.2609, 0.1989], ["O", 0.6582, 0.5703, 0.1684], ["O", 0.3056, 0.7905, 0.1251], ["O", 0.9115, 0.7064, 0.5142], ["O", 0.356, 0.8245, 0.8839], ["O", 0.1549, 0.7547, 0.7464], ["O", 0.5125, 0.775, 0.2381], ["O", 0.0845, 0.7707, 0.3347], ["Be", 0.7106, 0.5671, 0.9325], ["O", 0.4678, 0.1234, 0.8006], ["Be", 0.538, 0.5759, 0.0854], ["O", 0.9429, 0.4517, 0.4916], ["Be", 0.145, 0.118, 0.7185], ["O", 0.8434, 0.3975, 0.241], ["Be", 0.3819, 0.1054, 0.6982], ["Al", 0.3307, 0.4216, 0.2162], ["Be", 0.3588, 0.295, 0.0487], ["O", 0.5869, 0.1184, 0.4625], ["O", 0.4006, 0.3654, 0.7714], ["O", 0.8278, 0.5134, 0.0006], ["O", 0.8296, 0.2534, 0.0288], ["Al", 0.5725, 0.4814, 0.2679], ["O", 0.3593, 0.3559, 0.5536], ["O", 0.708, 0.7044, 0.9227], ["O", 0.3786, 0.5583, 0.6377], ["O", 0.8287, 0.5898, 0.3367], ["O", 0.311, 0.7142, 0.3524], ["Be", 0.8443, 0.1854, 0.677], ["O", 0.3046, 0.2205, 0.948], ["Be", 0.1355, 0.9664, 0.135], ["O", 0.3887, 0.0775, 0.357], ["Al", 0.2752, 0.4897, 0.5259], ["O", 0.5807, 0.115, 0.1624], ["Be", 0.4546, 0.4095, 0.6442], ["O", 0.5998, 0.3311, 0.2548], ["Al", 0.2806, 0.1541, 0.2883], ["Al", 0.8477, 0.1649, 0.1638], ["Al", 0.591, 0.8299, 0.3632], ["O", 0.9931, 0.5702, 0.7055], ["O", 0.5, 0.3057, 0.0333], ["O", 0.9869, 0.3494, 0.8368], ["Al", 0.0051, 0.5853, 0.5486], ["Be", 0.475, 0.8165, 0.8072], ["O", 0.9431, 0.6369, 0.1379], ["Be", 0.4407, 0.6724, 0.6763], ["Be", 0.842, 0.7341, 0.3863], ["Be", 0.1803, 0.6866, 0.39], ["O", 0.6307, 0.8893, 0.0594], ["Al", 0.9535, 0.0383, 0.5687], ["Be", 0.7448, 0.2161, 0.9166], ["O", 0.0333, 0.9089, 0.8572], ["Be", 0.6308, 0.4225, 0.4969], ["Be", 0.0777, 0.4491, 0.7791], ["Be", 0.0824, 0.0135, 0.9171], ["O", 0.7545, 0.5473, 0.7795], ["O", 0.738, 0.3584, 0.4476]]}, "structure_after_r2scan": {"lattice_angstrom": [[11.188, 0.042, 0.169], [0.042, 11.158, 0.228], [0.169, 0.228, 11.396]], "sites_fractional": [["Be", 0.0491, 0.5345, 0.1406], ["Be", 0.27, 0.9711, 0.588], ["O", 0.152, 0.5975, 0.4967], ["O", 0.6182, 0.9465, 0.6083], ["O", 0.5752, 0.5128, 0.959], ["O", 0.0757, 0.8483, 0.1355], ["O", 0.9414, 0.6905, 0.8709], ["O", 0.181, 0.9815, 0.6894], ["O", 0.5863, 0.9043, 0.827], ["Be", 0.056, 0.1483, 0.3217], ["Be", 0.9868, 0.2075, 0.803], ["Al", 0.1245, 0.9322, 0.3848], ["O", 0.6729, 0.3258, 0.8634], ["Al", 0.9205, 0.3737, 0.9731], ["Be", 0.9046, 0.6259, 0.9921], ["Be", 0.2799, 0.8056, 0.7746], ["O", 0.2635, 0.4472, 0.3588], ["O", 0.2687, 0.188, 0.6995], ["O", 0.3989, 0.031, 0.5919], ["Be", 0.738, 0.3089, 0.3125], ["O", 0.8089, 0.9051, 0.8936], ["O", 0.1187, 0.5341, 0.873], ["Be", 0.9972, 0.8022, 0.241], ["O", 0.7661, 0.1754, 0.293], ["Be", 0.8814, 0.6052, 0.7759], ["Be", 0.8433, 0.3625, 0.529], ["O", 0.672, 0.9485, 0.3152], ["O", 0.8194, 0.3219, 0.6571], ["Al", 0.2256, 0.5307, 0.9807], ["Be", 0.3717, 0.7791, 0.0108], ["Al", 0.7087, 0.4024, 0.7306], ["O", 0.0204, 0.0443, 0.4279], ["O", 0.1754, 0.029, 0.2603], ["Be", 0.4561, 0.0938, 0.4738], ["Be", 0.9236, 0.8354, 0.8774], ["Be", 0.4813, 0.6096, 0.901], ["Be", 0.0841, 0.8802, 0.7279], ["Be", 0.9817, 0.3481, 0.1995], ["O", 0.9675, 0.8916, 0.6353], ["Al", 0.8095, 0.5426, 0.1769], ["O", 0.3477, 0.5666, 0.8805], ["Be", 0.5552, 0.7886, 0.1119], ["Be", 0.872, 0.7932, 0.6117], ["Be", 0.7933, 0.037, 0.8858], ["O", 0.87, 0.8261, 0.2841], ["Be", 0.6767, 0.0582, 0.5488], ["Be", 0.3933, 0.2418, 0.8445], ["Be", 0.5753, 0.3745, 0.9488], ["O", 0.4719, 0.85, 0.4652], ["Be", 0.5289, 0.2431, 0.1542], ["Be", 0.916, 0.4716, 0.3507], ["O", 0.8051, 0.0904, 0.5883], ["Be", 0.5645, 0.0447, 0.858], ["O", 0.6937, 0.7315, 0.4219], ["Be", 0.6898, 0.8392, 0.9403], ["Be", 0.2906, 0.32, 0.6685], ["Be", 0.1724, 0.7512, 0.1167], ["Be", 0.0781, 0.6509, 0.8021], ["O", 0.0454, 0.452, 0.2801], ["O", 0.444, 0.52, 0.191], ["Be", 0.484, 0.908, 0.5877], ["O", 0.8475, 0.1521, 0.8222], ["O", 0.2394, 0.9012, 0.4813], ["O", 0.4862, 0.6981, 0.0266], ["Be", 0.6597, 0.0246, 0.0795], ["O", 0.1976, 0.431, 0.6839], ["Be", 0.6842, 0.6829, 0.7824], ["O", 0.0219, 0.4096, 0.0775], ["Be", 0.7874, 0.9256, 0.2368], ["Be", 0.1946, 0.1517, 0.9526], ["O", 0.6699, 0.0893, 0.9375], ["O", 0.0085, 0.1567, 0.6619], ["O", 0.1575, 0.2392, 0.353], ["O", 0.5354, 0.678, 0.7808], ["O", 0.4006, 0.813, 0.6798], ["Be", 0.6983, 0.6028, 0.3944], ["O", 0.0985, 0.1362, 0.8552], ["Be", 0.1448, 0.3786, 0.3472], ["O", 0.1599, 0.6169, 0.0946], ["Be", 0.6722, 0.8825, 0.7121], ["Be", 0.3446, 0.8238, 0.436], ["O", 0.1626, 0.0376, 0.0261], ["O", 0.804, 0.0164, 0.1293], ["O", 0.7583, 0.7743, 0.6962], ["Be", 0.3732, 0.749, 0.2385], ["O", 0.2754, 0.4158, 0.0731], ["Al", 0.627, 0.1015, 0.3096], ["O", 0.5969, 0.4199, 0.6262], ["O", 0.592, 0.5165, 0.4085], ["O", 0.9875, 0.2038, 0.2151], ["Be", 0.3238, 0.4934, 0.7643], ["O", 0.359, 0.2606, 0.1985], ["O", 0.6558, 0.5684, 0.1666], ["O", 0.3032, 0.7936, 0.1274], ["O", 0.9052, 0.7045, 0.5136], ["O", 0.3532, 0.8261, 0.8863], ["O", 0.1581, 0.7531, 0.7484], ["O", 0.5091, 0.7755, 0.24], ["O", 0.0848, 0.7852, 0.3487], ["Be", 0.7091, 0.5627, 0.9306], ["O", 0.4678, 0.1261, 0.8019], ["Be", 0.5359, 0.5737, 0.0855], ["O", 0.9439, 0.449, 0.4864], ["Be", 0.1465, 0.1174, 0.7182], ["O", 0.8416, 0.3944, 0.2393], ["Be", 0.3828, 0.1096, 0.7005], ["Al", 0.3259, 0.4211, 0.2171], ["Be", 0.3547, 0.2968, 0.05], ["O", 0.5904, 0.1229, 0.462], ["O", 0.4003, 0.3665, 0.7686], ["O", 0.8246, 0.5061, 0.9916], ["O", 0.8303, 0.2497, 0.026], ["Al", 0.5689, 0.4737, 0.2668], ["O", 0.3689, 0.3626, 0.5531], ["O", 0.7082, 0.7014, 0.921], ["O", 0.3814, 0.5637, 0.6382], ["O", 0.8273, 0.5874, 0.3331], ["O", 0.3094, 0.7214, 0.3581], ["Be", 0.847, 0.1852, 0.6801], ["O", 0.3024, 0.2274, 0.9482], ["Be", 0.1461, 0.9682, 0.1397], ["O", 0.3929, 0.0867, 0.3642], ["Al", 0.2731, 0.4911, 0.5303], ["O", 0.5781, 0.1116, 0.1624], ["Be", 0.4587, 0.4163, 0.6419], ["O", 0.5977, 0.3228, 0.2544], ["Al", 0.2811, 0.155, 0.2924], ["Al", 0.8483, 0.1611, 0.1608], ["Al", 0.5863, 0.8258, 0.3626], ["O", 0.9926, 0.5673, 0.7023], ["O", 0.4975, 0.3016, 0.0308], ["O", 0.9884, 0.3466, 0.8343], ["Al", 0.0, 0.5815, 0.5467], ["Be", 0.4743, 0.8193, 0.8084], ["O", 0.9346, 0.6285, 0.1237], ["Be", 0.4426, 0.6763, 0.6788], ["Be", 0.836, 0.7302, 0.389], ["Be", 0.1786, 0.694, 0.3966], ["O", 0.63, 0.8863, 0.058], ["Al", 0.9559, 0.0393, 0.5731], ["Be", 0.7453, 0.2158, 0.9172], ["O", 0.0362, 0.9061, 0.8607], ["Be", 0.6316, 0.4122, 0.4948], ["Be", 0.079, 0.4471, 0.7733], ["Be", 0.0869, 0.0081, 0.9199], ["O", 0.7531, 0.5482, 0.7767], ["O", 0.7408, 0.3476, 0.4461]]}, "run_times": ["r²SCAN and HSE06 on the channel in our DFT code, 2 runs (3 to 12 atoms): 8 to 30 s each on 16 vCPUs (AMD EPYC, Intel Xeon).", "melt, quench and vibrations of the glass with PET-MAD, 6 runs (147 atoms): 2,526 to 6,368 s each on 4 vCPUs (AMD EPYC).", "r²SCAN relaxation of the glass in our DFT code, 6 runs (147 atoms): 114 to 233 s each on 16 vCPUs (AMD EPYC).", "levels of the glass in our DFT code, once with HSE06 and twice with dielectric-dependent PBE0, 6 runs (147 atoms): 139 to 283 s each on 16 vCPUs (AMD EPYC, Intel Xeon).", "melt and quench of the film with PET-MAD, 16 runs (180 atoms): 2,249 to 5,730 s each on 4 vCPUs (AMD EPYC, Intel Xeon).", "relaxation of the sheet on the film with PET-MAD and D3, 16 runs (216 atoms): 363 to 1,248 s each on 4 vCPUs (AMD EPYC).", "r²SCAN+rVV10 relaxation of the stack in our DFT code, 16 runs (216 atoms): 49 to 238 s each on 16 vCPUs (AMD EPYC, Intel Xeon)."]}